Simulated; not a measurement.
{"material": "amorphous As₂₇Sb₂₃Se₅₀", "family": "infrared chalcogenide glasses", "design": {"base": "Se", "second": "As", "second_percent": 27, "third": "Sb", "third_percent": 23, "fourth": null, "fourth_percent": 0}, "nominal_atomic_percent": {"As": 27.0, "Sb": 23.0, "Se": 50.0}, "method": "One cell of this glass, which learned potentials quenched from the melt and DFT then relaxed. One cell's values scatter about the glass's. The melts were cooled under a load, which was chosen to bring six trial glasses near their measured densities. So fast a quench leaves more disorder than a real glass has, and the composition may really crystallise or unmix. VASP then calculated the cells in r²SCAN+rVV10 at one k-point, without spin. A cell counts as relaxed if no force is over 0.15 eV/Å. A learned potential proposes how the ions follow a strain or a field, and directions in which it slides are pinned. That can leave one cell's modulus a fifth too high. The moduli are Voigt's averages, an upper bound. Neighbours are counted within 0.4 Å of the sum of their covalent radii but not across four-membered rings, and their means are over the atoms. The mean bond length averages each kind of bond's median. The formation energy is from the elements' crystals and molecules, whose runs had their own cutoff and k-meshes, with no correction. The electrons' responses are plain r²SCAN's. The spectrum is of independent electrons on a finer mesh, with the empty bands raised by HSE06's shift. Tauc's line is fitted where α is 100,000 to 400,000 per cm. The index is at 1550 nm, from that spectrum alone. The index leaves out the defects' absorption, below the Tauc gap or under 0.25 eV in r²SCAN. A nearly gapless cell's index can be a fifth from the others'.", "check_against_measurements": {"summary": "Against measurements on chalcogenide films and glasses, this method's mean error, and its root-mean-square error in a change, were: density 3% low and 4% (32 cases, and 1 with no value); Young's modulus 14% low and 20% (32 cases); index 7% high and 11% (18 cases); dielectric constant κ 4% high and 24% (8 cases, and 2 with no value); Tauc gap 22% low and 29% (27 cases). Over amorphous materials of all sorts, they were 1% high and 2% for 50 bond lengths, and 1% high and 13% for 53 coordination numbers. Between like materials the Tauc gap did no better than predicting no change. There were too few cases to judge dielectric constant κ. No formation energy or thermal conductivity was compared.", "properties": {"density": {"bar": "met", "least_change_taken_as_resolved": "10%"}, "Young's modulus": {"bar": "missed, with an error in a change of 20%, against a bar of 13% and 44% for predicting no change", "least_change_taken_as_resolved": "22%"}, "refractive index": {"bar": "missed, with an error in a change of 11%, against a bar of 3.5% and 22% for predicting no change", "least_change_taken_as_resolved": "13%"}, "mean bond length": {"bar": "missed, with an error in a change of 2.7% among films, against a bar of 2% and 22% for predicting no change", "least_change_taken_as_resolved": "4%"}, "mean coordination number": {"bar": "missed, with an error in a change of 13% (15% among films), against a bar of 10% and 69% for predicting no change", "least_change_taken_as_resolved": "17%"}}, "failed": {"Tauc gap, between like materials": "an error in a change of 29%, against a bar of 9% and 24% for predicting no change"}}, "atoms_in_the_cell": {"As": 27, "Sb": 23, "Se": 50}, "density_g_per_cm3": 5.029, "youngs_modulus_gpa": 21.693, "mean_coordination": 2.62, "mean_bond_length_angstrom": 2.566, "formation_energy_ev_per_atom": -0.089, "static_dielectric_constant": 21.038, "refractive_index": 3.365, "tauc_gap_ev": 1.228, "bulk_modulus_gpa": 17.996, "shear_modulus_gpa": 8.349, "electronic_dielectric_constant": 10.819, "hse06_gap_between_levels_at_gamma_ev": 0.84, "failures": [], "structure_from_the_learned_potential": {"cubic_cell_side_angstrom": 14.275, "positions_angstrom": {"As": [[3.478, 10.824, 9.407], [13.196, 11.527, 4.351], [8.374, 1.169, 6.317], [5.977, 6.921, 1.821], [2.796, 5.768, 3.221], [11.348, 3.664, 4.671], [7.653, 2.733, 8.168], [6.823, 5.294, 0.13], [10.503, 5.686, 13.813], [9.59, 5.775, 2.86], [6.754, 13.754, 2.561], [8.202, 11.955, 1.739], [2.518, 12.335, 7.682], [4.095, 3.493, 5.73], [2.626, 1.62, 5.003], [8.885, 4.245, 4.682], [1.72, 3.644, 2.272], [4.515, 8.578, 12.863], [2.149, 5.051, 5.528], [3.163, 13.982, 12.291], [7.423, 7.803, 12.668], [6.014, 0.603, 5.855], [6.686, 12.757, 4.79], [3.878, 2.979, 8.158], [3.958, 5.527, 11.009], [8.942, 4.391, 0.954], [0.76, 3.235, 4.536]], "Sb": [[6.041, 1.924, 12.888], [8.26, 12.975, 13.534], [11.75, 13.633, 10.573], [1.071, 10.061, 10.481], [11.87, 9.386, 7.97], [0.755, 10.282, 2.005], [9.725, 10.311, 4.533], [5.431, 8.713, 5.498], [13.333, 0.28, 13.692], [0.107, 14.231, 2.525], [7.924, 8.458, 8.173], [0.917, 8.142, 0.042], [0.244, 2.837, 11.167], [1.462, 14.204, 9.368], [1.378, 9.365, 5.54], [7.338, 13.36, 9.384], [11.421, 2.492, 8.574], [12.315, 6.982, 4.11], [9.389, 0.848, 2.739], [8.001, 6.138, 10.604], [10.443, 9.825, 11.591], [4.46, 11.656, 2.024], [13.367, 6.516, 11.118]], "Se": [[13.056, 8.476, 12.911], [10.962, 7.645, 9.635], [4.482, 11.759, 4.658], [11.543, 2.61, 2.567], [11.31, 11.932, 5.846], [1.094, 7.593, 9.747], [1.443, 12.574, 0.928], [0.629, 4.922, 12.619], [13.277, 4.201, 8.99], [6.104, 4.337, 10.908], [6.562, 10.406, 7.172], [1.681, 2.011, 7.813], [11.513, 9.264, 2.964], [12.305, 12.615, 2.396], [11.781, 1.778, 6.064], [13.894, 7.583, 6.224], [9.489, 4.266, 8.179], [13.304, 14.113, 8.453], [12.147, 1.989, 12.049], [3.152, 5.201, 8.695], [2.329, 9.938, 12.839], [8.034, 7.546, 2.997], [7.649, 2.698, 3.346], [14.01, 6.462, 2.347], [6.565, 10.218, 1.466], [4.768, 7.759, 10.542], [7.82, 9.872, 11.42], [4.819, 14.119, 14.045], [5.174, 5.475, 3.579], [1.233, 1.568, 13.605], [9.53, 7.891, 13.837], [13.797, 12.707, 11.879], [0.495, 13.322, 4.911], [3.274, 8.194, 6.849], [10.556, 11.311, 9.378], [9.995, 8.354, 6.348], [9.099, 1.047, 0.121], [6.571, 6.72, 6.867], [3.181, 9.329, 2.288], [0.534, 10.955, 7.477], [10.655, 12.148, 13.134], [3.832, 6.598, 13.84], [5.26, 14.066, 7.978], [9.058, 13.494, 7.455], [8.139, 1.446, 10.159], [5.338, 3.47, 0.6], [3.171, 1.733, 2.583], [3.941, 1.756, 11.276], [4.552, 12.196, 11.041], [9.887, 4.733, 11.69]]}}, "structure_relaxed_by_dft": {"cubic_cell_side_angstrom": 14.254, "positions_angstrom": {"As": [[3.522, 10.643, 9.39], [13.192, 11.591, 4.37], [8.441, 1.179, 6.309], [5.77, 6.963, 1.967], [2.746, 5.826, 3.49], [11.157, 3.734, 4.734], [7.646, 2.758, 8.117], [6.66, 5.515, 0.143], [10.374, 5.889, 13.942], [9.361, 5.747, 2.915], [6.937, 13.651, 2.506], [8.308, 11.844, 1.581], [2.584, 12.201, 7.662], [4.24, 3.512, 5.943], [2.88, 1.608, 5.04], [8.624, 4.143, 4.683], [1.826, 3.701, 2.396], [3.894, 8.59, 13.235], [2.197, 4.94, 5.762], [3.361, 13.85, 12.311], [7.21, 7.907, 12.716], [6.103, 0.543, 5.823], [6.902, 12.684, 4.788], [3.906, 2.924, 8.333], [3.918, 5.332, 11.245], [8.761, 4.463, 0.917], [0.879, 3.107, 4.655]], "Sb": [[6.115, 2.089, 12.869], [8.421, 12.942, 13.403], [11.861, 13.481, 10.572], [1.009, 10.016, 10.357], [11.904, 9.198, 7.762], [1.021, 10.604, 2.217], [9.748, 10.296, 4.301], [5.487, 8.622, 5.582], [13.515, 0.303, 13.655], [0.078, 0.172, 2.612], [8.047, 8.482, 8.151], [0.451, 8.268, 0.335], [0.379, 2.778, 11.038], [1.531, 14.043, 9.381], [1.491, 9.324, 5.512], [7.408, 13.388, 9.438], [11.382, 2.583, 8.581], [12.29, 7.061, 3.824], [9.458, 0.827, 2.737], [7.931, 6.26, 10.705], [10.368, 9.665, 11.46], [4.674, 11.849, 1.99], [13.171, 6.341, 10.937]], "Se": [[12.875, 8.314, 12.833], [10.958, 7.364, 9.217], [4.69, 11.699, 4.636], [11.455, 2.784, 2.58], [11.186, 11.997, 5.675], [0.936, 7.53, 9.653], [1.651, 12.858, 1.096], [0.307, 4.775, 12.594], [13.383, 4.209, 8.878], [6.106, 4.345, 10.749], [6.579, 10.387, 7.202], [1.789, 1.864, 7.811], [11.615, 9.334, 2.684], [12.421, 12.657, 2.321], [11.7, 1.827, 6.086], [13.985, 7.455, 5.858], [9.459, 4.348, 8.182], [13.349, 14.055, 8.461], [12.243, 1.803, 11.856], [2.926, 5.047, 9.049], [2.05, 10.101, 12.832], [7.859, 7.598, 2.969], [7.554, 2.594, 3.225], [13.777, 6.246, 1.883], [6.567, 10.207, 1.243], [4.47, 7.689, 10.973], [7.748, 9.892, 11.247], [5.015, 14.182, 14.06], [5.112, 5.416, 3.674], [1.402, 1.607, 13.49], [9.343, 8.06, 13.901], [13.929, 12.587, 11.898], [0.46, 13.387, 4.967], [3.293, 8.136, 6.916], [10.652, 11.106, 9.218], [9.996, 8.327, 6.051], [9.484, 0.897, 0.097], [6.54, 6.691, 7.084], [3.326, 9.505, 2.136], [0.514, 10.928, 7.392], [10.732, 11.768, 13.077], [2.549, 6.77, 14.109], [5.335, 13.979, 7.957], [9.142, 13.509, 7.515], [8.174, 1.532, 10.139], [5.056, 3.745, 0.373], [3.443, 1.929, 2.667], [4.199, 1.555, 11.141], [4.639, 11.994, 11.04], [9.9, 4.954, 11.771]]}}, "run_times": ["melt and quench on a learned NEP in LAMMPS, and an anneal on PET-MAD-S 1.6, 6 runs (100 atoms): 958 to 1,245 s each on 4 vCPUs (AMD EPYC).", "r²SCAN+rVV10 relaxation in VASP, 6 runs (100 atoms): 857 to 2,923 s each on 16 vCPUs (AMD EPYC, Intel Xeon).", "r²SCAN response to a field in VASP, 3 runs (100 atoms): 1,098 to 2,960 s each on 16 vCPUs (AMD EPYC, Intel Xeon).", "r²SCAN+rVV10 force constants in VASP, 3 runs (100 atoms): 391 to 553 s each on 16 vCPUs (AMD EPYC, Intel Xeon).", "r²SCAN+rVV10 elastic constants in VASP, 6 runs (100 atoms): 851 to 1,194 s each on 16 vCPUs (AMD EPYC, Intel Xeon).", "HSE06 levels in VASP, 4 runs (100 atoms): 156 to 401 s each on 16 vCPUs (AMD EPYC, Intel Xeon).", "r²SCAN optical spectrum in VASP, 4 runs (100 atoms): 402 to 1,083 s each on 16 vCPUs (AMD EPYC).", "r²SCAN response to a field in VASP, with no result: 6,981 s on 16 vCPUs (AMD EPYC)."]}